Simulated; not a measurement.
{"formula": "Cu3Al", "space_group": "Pmmn", "property": "dilute substitutional solute", "of": {"solute": "Si"}, "method": {"name": "r²SCAN supercell, relaxed in a fixed cell and corrected for its strain", "program": "dft", "known_error": "In pure non-magnetic metals, plain r²SCAN missed 22 measured heats of solution by 0.13 eV on average and up to 0.5, 32 changes of volume by 0.6 Å³ and up to 3.8, with transition metals' the worst, and 18 bindings with a vacancy by 0.07 eV and up to 0.2, and all three heats at saturation were 0.3 to 0.7 eV too high; no compound was checked."}, "notes": ["One atom of Si took the place of one of Al or Cu in a supercell of 64 atoms that repeats every 9.8 Å, and the atoms were relaxed in the fixed cell. Each of three unlike sites was calculated.", "An element's sites are numbered in the order in which the structure lists them."], "structure": {"origin_choice": 2, "cell": {"a": 4.189, "b": 5.119, "c": 4.492}, "sites": [["Cu", "2a", 0.25, 0.25, 0.1661], ["Cu", "4e", 0.25, 0.0009, 0.6627], ["Al", "2b", 0.25, 0.75, 0.1632]], "relaxed_in": "r²SCAN", "starting_structure": "a calculated one from the Materials Project"}, "values": {"replaces": "Al", "heat_of_solution_from_its_element_eV": -0.11, "chemical_potential_of_the_replaced_atom_for_that_heat_from_its_element_eV": -0.69, "heat_of_solution_at_saturation_eV": 0.11, "change_of_volume_Å3_per_solute_atom": -1.8}, "ground_state": {"method": "r²SCAN", "program": "dft", "energy_above_hull_meV_per_atom": 0, "magnetic_order": "none"}, "notes_on_the_results": {"notes": ["Its heat of solution on Al is −0.11 eV, counted from Si (space group Fd-3m), so dissolving it gives off heat. That is for the growth of the host that favours the solute most, with a chemical potential, counted from the element at 0 K, of −0.69 eV for Al, in equilibrium with solid Cu₁₀Al₃ (structure by analogy). The heat would be 0.21 eV on Cu2 and 0.31 eV on Cu1, in the growth that favours each. So those differences needn't be site preferences. The Si prefers the site of Al to that of Cu2 by 0.36 eV where the host is grown poorest in Al, and the site of Al to that of Cu2 by 0.23 eV where it is poorest in Cu. At saturation the heat on Al is 0.11 eV, with chemical potentials, counted from the elements at 0 K, of −0.12 eV for Si and −0.59 eV for Al, in equilibrium with solid Cu₉Al₄ from the Materials Project and solid Cu₄Si from our own calculations. That heat depends on how stable solid Cu₄Si really is, for which only a predicted structure was used. The higher the heat at saturation, the less dissolves.", "With the Si on Al, relaxing moves the nearest atoms: 12 Cu by 0.03 Å inwards. The Si stays on the site, and as nearest neighbours has 12 Cu at 2.53 to 2.58 Å. By the cell's stress and the host's bulk modulus, each atom of Si would shrink the crystal by 1.8 Å³, or 15% of a mean atom's volume. This state has no moments, and no run started with one on the solute.", "On Cu2 the Si would change the volume by +1.6 Å³, and has 8 Cu at 2.50 to 2.55 Å and 4 Al at 2.66 to 2.71 Å. On Cu1 it would change the volume by +1.7 Å³, and has 8 Cu at 2.49 to 2.61 Å and 4 Al at 2.63 to 2.68 Å.", "No site between the atoms was calculated. Each cell was relaxed again after the Si had been pushed 0.3 Å off its place, so that no symmetry could hold it. That gained no more than 0.02 eV. A lower form may still have been missed. Zero-point motion and the entropy of vibrations are left out."]}, "run_times": {"this_property": ["Choice of a supercell: 3 s on 16 vCPUs (AMD EPYC).", "r²SCAN single point (8 atoms, 1,728 k-points): 33 s on 4 vCPUs (Intel Xeon 6975P-C).", "r²SCAN single point, 8 runs: from 13 s (8 atoms, 1,728 k-points) to 5.2 min (64 atoms, 6×6×6 k-mesh) on 16 vCPUs, summing to 22 min.", "r²SCAN relaxation in a fixed cell, 9 runs (64 atoms, 3×3×3 k-mesh): from 59 s (4 steps) to 2.2 min (5 steps) on 16 vCPUs (AMD EPYC), summing to 14 min.", "Together these used 9.7 vCPU-hours.", "Its runs, timed or not, include those on the perfect crystal, but not any shared ones behind its elements' energies and its competing phases."]}}